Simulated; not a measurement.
{"formula": "Rb5OsO6", "space_group": "C2/m", "property": "band gap", "method": {"name": "HSE06, without phonons or spin–orbit coupling", "program": "dft", "known_error": "In our one test on a magnet of a 4d or 5d metal HSE06's gap was about 2 eV wider than the measured one, and in 44 magnetic insulators of 3d metals it missed by 0.7 eV on average."}, "notes": ["The least direct gap is taken within one spin.", "Spin–orbit coupling, which is left out, may change this gap.", "An atomic sphere holds only a third to three quarters of a 4d or 5d ion's spin.", "Coordinates of k are in the reciprocal axes of the conventional cell.", "The remaining notes are on the crystal's structure and ground state.", "The magnetic orders were compared without spin–orbit coupling, which is strong on Os, and can change which is lowest.", "r²SCAN can choose the wrong magnetic order, or give one to a crystal that really has none."], "caution": "Some of these results are doubtful; see the notes after them.", "values": {"band_gap_eV": 1.32, "gap_type": "indirect", "valence_top_at": "zone-boundary point k = (0.5, 0.5, 0)", "conduction_bottom_at": "zone-boundary point k = (0, 1, 0)", "least_direct_gap_eV": 1.39, "least_direct_gap_at": "zone-boundary point k = (0, 1, 0)", "band_gap_with_spin_orbit_eV": null, "sizes_of_the_largest_moments_within_atomic_spheres_μB": {"Os": 0.43}}, "structure": {"cell": {"a": 6.639, "b": 11.376, "c": 6.432, "beta": 110.72}, "sites": [["Rb", "2a", 0, 0, 0], ["Rb", "4g", 0, 0.334, 0], ["Rb", "4h", 0, 0.1666, 0.5], ["Os", "2d", 0, 0.5, 0.5], ["O", "4i", 0.3258, 0, 0.6845], ["O", "8j", 0.179, 0.3822, 0.6837]], "relaxed_in": "r²SCAN", "starting_structure": "a calculated one, made by putting other elements into a structure from the Materials Project or the Crystallography Open Database and relaxing it with the learned potential PET-OMat"}, "ground_state": {"method": "r²SCAN", "program": "dft", "energy_above_hull_meV_per_atom": 0, "band_gap_eV": 0.14, "band_gap_with_spin_orbit_eV": 0.15, "magnetic_order": "ferromagnetic", "kind_of_order_is_decided_in_this_method": false}, "notes_on_the_results": {"notes": ["Both edges belong to the majority spin.", "HSE06 can hold up moments and open a false gap in a compound of a 4d or 5d metal that is really a metal, as many ruthenates and molybdates are.", "HSE06 with spin–orbit coupling isn't set up here for magnets. The change that the coupling makes in r²SCAN would leave a gap of 1.33 eV, but what it does to this partly filled shell there needn't hold in HSE06.", "The remaining notes are on the crystal's structure and ground state.", "A distortion to a lower symmetry strains the crystal by up to 0.3% and shifts atoms by up to 0.03 Å, which is averaged out in the structure that is given."]}, "run_times": {"this_property": ["HSE06 single point with band energies, 2 runs (12 atoms, 48 k-points, spin-polarised): 59 s (bands at 7 k-points) and 77 s (bands at 10 k-points) on 16 vCPUs (Intel Xeon)."]}}